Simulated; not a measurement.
{"formula": "Cs4Sr3F10", "space_group": "I4/mmm", "property": "Bader charges", "method": {"name": "r²SCAN, with Bader's analysis of the density", "program": "our DFT code", "known_error": "In our tests on over 100 crystals, our DFT code's and VASP's mean charges of an element differed by 0.01 e in the median, and by about 0.3 e at most, in perchlorates, where our DFT code's match a calculation with all the electrons."}, "notes": ["A Bader charge is not an oxidation state: in a salt it's usually smaller, and in an alloy it also counts how the atoms share the space.", "Our own script averages the atoms' charges, and gives any maximum of the density on a bond between two like atoms of a non-metal or metalloid to those atoms.", "The remaining notes are on the crystal's structure and ground state.", "The gap of a halide in r²SCAN is typically 25 to 35% too narrow, by our tests."], "structure": {"cell": {"a": 4.755, "c": 33.904}, "sites": [["Cs", "4e", 0, 0, 0.2955], ["Cs", "4e", 0, 0, 0.4304], ["Sr", "2a", 0, 0, 0], ["Sr", "4e", 0, 0, 0.1409], ["F", "4c", 0, 0.5, 0], ["F", "4e", 0, 0, 0.0703], ["F", "4e", 0, 0, 0.2113], ["F", "8g", 0, 0.5, 0.1395]], "relaxed_in": "r²SCAN", "starting_structure": "a calculated one from the Alexandria database"}, "values": {"mean_charges_e": {"Cs": 0.91, "Sr": 1.69, "F": -0.87}, "mean_basin_volumes_Å3": {"Cs": 37.1, "Sr": 16.3, "F": 18.2}}, "ground_state": {"method": "r²SCAN", "program": "our DFT code", "energy_above_hull_meV_per_atom": 18, "magnetic_order": "none"}, "run_times": {"this_property": ["Our DFT code, r²SCAN single point with Bader charges (17 atoms, 128 k-points): 35 s on 4 vCPUs (Intel Xeon)."]}}